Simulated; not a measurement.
{"formula": "C4H12I5N", "space_group": "C2/c", "property": "refractive index and optical absorption", "method": {"name": "r²SCAN+rVV10 by independent particles, moved to HSE06's gap, without excitons, local fields, phonons or spin–orbit coupling", "program": "dft", "known_error": "In our tests on three crystals of molecules or rare-gas atoms the refractive index was 6 to 9% too high, partly because their relaxed cells are denser than the measured ones."}, "notes": ["Local fields, which are strong in a molecule or a molecular ion, would lower the index most along its bonds, and can halve the birefringence. If p, d or f levels of I form a band edge, spin–orbit coupling mixes them, which can shrink the spread between polarisations.", "The onsets rest on HSE06's gap, which is too narrow in such crystals, and leave out excitons, which lower a real edge and so take back much of that error, or reverse it. In our two tests, that gap lay 0.3 and 0.4 eV above the measured edge of absorption.", "Coordinates of k are in the reciprocal axes of the conventional cell.", "The remaining notes are on the crystal's structure and ground state.", "With spin–orbit coupling a gap in r²SCAN+rVV10 is usually too narrow, so it needn't be nearer the real one than the gap without."], "caution": "Some of these results are doubtful; see the notes after them.", "values": {"refractive_index_at_long_wavelengths": 2.46, "electronic_permittivity": 6.31, "refractive_index_at_589_nm": 4.36, "refractive_index_at_589_nm_by_polarisation": {"nearly perpendicular to the ab plane": 1.76, "along b": 5.69, "at 3° from a": 5.63}, "birefringence_at_long_wavelengths": 1.138, "birefringence_at_589_nm": 3.925, "abbe_number": null, "onset_of_direct_absorption_at_1_per_μm_eV": 1.95, "onset_above_band_gap_eV": 0.01, "onset_of_direct_absorption_at_10_per_μm_eV": 2.03, "direct_absorption_at_589_nm_per_μm": 24, "efficiency_of_an_ideal_solar_cell_0.5_μm_thick_by_direct_absorption_percent": 23.7}, "structure": {"cell": {"a": 13.267, "b": 13.343, "c": 8.574, "beta": 106.82}, "sites": [["C", "8f", 0, 0.1106, 0.1082], ["C", "8f", 0.0959, 0.2402, 0.2919], ["H", "8f", 0.07, 0.0636, 0.42], ["H", "8f", -0.0009, 0.1585, 0.0052], ["H", "8f", 0.0942, 0.2858, 0.186], ["H", "8f", 0.071, 0.0648, 0.1419], ["H", "8f", 0.0948, 0.2878, 0.3946], ["H", "8f", 0.1652, 0.1921, 0.3225], ["N", "4e", 0, 0.1754, 0.25], ["I", "4e", 0, 0.6765, 0.25], ["I", "8f", 0.1606, 0.4775, 0.692], ["I", "8f", 0.191, 0.1259, 0.8297]], "relaxed_in": "r²SCAN+rVV10", "starting_structure": "a measured one from the Crystallography Open Database"}, "ground_state": {"method": "r²SCAN+rVV10", "program": "dft", "energy_above_hull_meV_per_atom": 72, "magnetic_order": "none"}, "notes_on_the_results": {"notes": ["Every transition is moved up by 0.47 eV, which makes the least direct gap 1.94 eV, as in HSE06. That is also its band gap.", "The transition across r²SCAN+rVV10's least direct gap, at the zone-boundary point k = (0, 1, 0), is allowed: its Kane energy 2|p|²/m is 1.31 eV, as a mean over polarisations. That is summed over the 2 transitions within about 0.03 eV of the lowest. Another strong transition lies only 0.09 eV higher, and isn't counted.", "Some polarisation reaches 1 per μm at 1.94 eV, and at 3.19 eV all of them do, a spread of 1.25 eV. The first polarisation lies at 4° from a and the last nearly perpendicular to the ab plane, 87° apart.", "Up to 9 eV, the mean ε₂, smoothed by 0.1 eV, has peaks of 18 at 2.2 eV and 4.2 at 7.6 eV.", "Light of 589 nm lies above the direct gap, so the index there is the real part of a complex one, which we haven't tested and which can change fast with the wavelength. The mean index doesn't rise from 656 nm to 486, where it is 3.46 and 1.98, so it has no Abbe number.", "The mean indices, the absorption, its onsets and the efficiency are from n and k averaged over the three principal polarisations, whose permittivities are the eigenvalues of the complex tensor. The electronic permittivity is the mean of those eigenvalues in the static limit, and so needn't be the mean index squared. At 589 nm the three polarisations have indices of 1.76, 5.63 and 5.69, and coefficients 4πk/λ of 0.11, 33 and 40 per μm. The onsets that are given for single polarisations are for linear ones, which needn't be these. Where the polarisations differ much, a real film or powder can be far from their mean, depending on its grains' size and orientation.", "Sunlight (AM1.5G) offers 15.9 mA/cm² above the band gap of 1.94 eV, of which a film 500 nm thick on a mirror, with no reflection at its front, absorbs 15.7. With only the radiative loss of a perfect absorber with that gap, a film's efficiency would be 23.7%.", "Spin–orbit coupling, which is left out, narrows the least direct gap by 0.20 eV, and may move the onsets by as much.", "The remaining notes are on the crystal's structure and ground state.", "The crystal's relaxation moved far from the starting structure.", "In our tests on crystals of molecules, so narrow a gap in r²SCAN+rVV10 was typically 25 to 40% narrower than HSE06's, which may itself be too narrow."]}, "run_times": {"this_property": ["HSE06 single point with band energies (44 atoms, 18 k-points, bands at 5 k-points): 50 s on 32 vCPUs (Intel Xeon).", "r²SCAN+rVV10 single point with independent-particle optics (44 atoms, 30 k-points, 265 bands, k·p interpolation between the k-points): 96 s on 16 vCPUs (Intel Xeon).", "r²SCAN+rVV10 single point with independent-particle optics (44 atoms, 30 k-points, 1 k-point for the optics, 58 empty bands): 19 s on 16 vCPUs (AMD EPYC).", "Together these used 57 vCPU-minutes."]}}